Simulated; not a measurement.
{"formula": "CaCrO4", "space_group": "Cmcm", "property": "relaxed structure and formation energy", "method": {"name": "r²SCAN", "program": "dft", "known_error": "On oxides and halides in our tests, it missed measured formation enthalpies by 0.07 eV per atom and volumes by 1% on average. Its competing phases and elements may have used any of our builds. Put on one zero, their energies agreed within 0.13 meV per atom in nine of ten, but about one magnetic run in fifty ended in another state."}, "notes": ["A learned potential took the relaxation's first steps, and DFT finished it. No distortion of lower symmetry was looked for, except any that an order of spins or orbitals brings, so the crystal may be unstable against one.", "The hull is built from a list of measured and predicted phases of these elements, in the same method. Most of those were relaxed by a learned potential and then loosely by DFT, which in a few left the potential's cell as it was.", "In our tests the cohesive energies of 22 transition metals missed by 0.4 eV per atom on average, and a compound carries its elements' errors in proportion.", "A label such as O1 counts that element's sites, in the structure's order.", "The formation energy is relative to fcc Ca, antiferromagnetic bcc Cr and O₂ molecules.", "In a chromate or an alkali metal's vanadate, the gap in r²SCAN can be too wide, as four were by 15 to 23% in our tests."], "structure": {"cell": {"a": 7.213, "b": 6.289, "c": 7.215}, "sites": [["Ca", "4c", 0, 0.128, 0.25], ["Cr", "4c", 0, 0.6358, 0.25], ["O", "8f", 0, 0.2074, 0.5682], ["O", "8g", 0.1821, 0.4807, 0.25]], "relaxed_in": "r²SCAN", "before_relaxation": {"source": "a calculated one from the Open Quantum Materials Database", "space_group": "Cmcm", "cell": {"a": 7.035, "b": 6.221, "c": 7.097}, "sites": [["Ca", "4c", 0, 0.1243, 0.25], ["Cr", "4c", 0, 0.6298, 0.25], ["O", "8f", 0, 0.2103, 0.5638], ["O", "8g", 0.1875, 0.4698, 0.25]]}}, "values": {"formation_energy_eV_per_atom": -2.507, "energy_above_hull_meV_per_atom": 22, "cohesive_energy_eV_per_atom": 5.33, "band_gap_eV": 2.58, "gap_is_direct": true, "least_direct_gap_eV": 2.58, "density_g_per_cm3": 3.17, "volume_Å3_per_atom": 13.64, "magnetic_order": "none", "dimensions_of_bonding": 3, "is_polar": false, "nearest_neighbours_Å": {"Cr–O": 1.64, "Ca–O": 2.35}, "neighbours": {"Ca": "8 O at 2.35 to 2.58 Å [distorted CaO₈ triangular dodecahedron]", "Cr": "4 O at 1.64 Å [CrO₄ tetrahedron]", "O1": "1 Cr at 1.64 Å and 2 Ca at 2.35 and 2.48 Å", "O2": "1 Cr at 1.64 Å and 2 Ca at 2.47 and 2.58 Å"}, "shortest_distances_of_other_pairs_Å": {"Ca–Cr": 3.1, "Ca–Ca": 3.95, "Cr–Cr": 3.99}, "lowest_mixture_of_other_formulas": [{"formula": "Ca2Cr2O7", "space_group": "P-1", "share_of_atoms": 0.917, "formation_energy_eV_per_atom": -2.568, "structure_is_by_analogy": true}, {"formula": "O2", "space_group": "C2/m", "share_of_atoms": 0.083, "formation_energy_eV_per_atom": -0.028, "structure_is_from": "the Materials Project"}], "energy_above_that_mixture_meV_per_atom": -150}, "measured": ["Measured on CaCrO4 (chromatite, I41/amd): density 3.14 g/cm³.", "Measured on CaCrO4 (chromatite, I41/amd): density 3.142 g/cm³ (X-ray density from cell).", "Measured on CaCrO4 (I41/amd): density 3.22 g/cm³ (293 K).", "Measured on CaCrO4 (tetragonal, I41/amd): formation enthalpy -1379 kJ/mol.", "Measured on CaCrO4 (I41/amd): formation enthalpy -1379.1 kJ/mol (single crystal, 298 K).", "Measured on CaCrO4 (I41/amd): formation enthalpy -1402 kJ/mol (powder, 298 K, solid/gas equilibrium).", "Measured on CaCrO4 (I41/amd): volume 13.89 Å³/atom (diffraction)."], "notes_on_the_results": {"notes": ["Through its 8 O, Ca shares edges with 2 Ca and 2 Cr, and corners with 4 Ca and 4 Cr. Through its 4 O, Cr shares edges with 2 Ca, and corners with 4 Ca.", "The crystal lies 22 meV per atom above another structure of this formula, a measured one (COD 1010939) in space group I4_1/amd. That structure has a formation energy of −2.529 eV per atom and 13.6 Å³ per atom, and is listed with 12 atoms in its primitive cell. On its own mesh of k-points, that structure's gap is 2.6 eV in r²SCAN.", "No moments survive from a start with parallel spins.", "The band gap is direct, at the zone-boundary point k = (1, 0, 0). Here k is in the reciprocal axes of the conventional cell."]}, "run_times": {"relaxation_and_ground_state": ["The learned potential PET-OMat, first guess at the structure, which DFT may not use (12 atoms): 13 s on 4 vCPUs (AMD EPYC).", "r²SCAN single point, 2 runs (12 atoms): 10 s (240 k-points) and 13 s (72 k-points, spin-polarised) on 4 vCPUs (AMD EPYC).", "r²SCAN relaxation (12 atoms, 72 k-points, 6 steps): 14 s on 4 vCPUs (AMD EPYC).", "r²SCAN single point with band energies, 2 runs (12 atoms, 72 k-points): 7 s (bands at 4 k-points) and 12 s (bands at 91 k-points) on 4 vCPUs (AMD EPYC).", "Together these used 4.6 vCPU-minutes."]}}